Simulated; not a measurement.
{"formula": "V2RuC", "space_group": "R-3m", "property": "Mössbauer parameters", "of": {"nucleus": "99Ru"}, "method": {"name": "r²SCAN", "program": "dft", "known_error": "In our tests its isomer shifts missed 11 measured ones by 0.06 mm/s on average, of a range of 1.9."}, "notes": ["The parameters are for atoms at rest. Velocities are for the γ ray of 89.4 keV. The coupling is eQVzz, for the excited level's tabulated quadrupole moment Q of +231 mb (Stone, IAEA, INDC(NDS)-0833, 2021).", "The isomer shift is against Ru metal, from the density at the nucleus by a straight line that is fitted to the measured shifts of 11 sites. Four of those are complex ions, which we calculated in salts of our own choice. We haven't compared this nucleus's calculated couplings with measured ones."], "values": {"sites": {"Ru": {"isomer_shift_mm_per_s": 0.02, "quadrupole_coupling_mm_per_s": -0.28, "Vzz_1e21_V_per_m2": -3.62, "asymmetry": 0, "Vzz_axis": "along c"}}}, "structure": {"cell": {"a": 2.84, "c": 19.413}, "sites": [["V", "6c", 0, 0, 0.2259], ["Ru", "3a", 0, 0, 0], ["C", "3b", 0, 0, 0.5]], "relaxed_in": "r²SCAN", "starting_structure": "a calculated one from the Alexandria database"}, "ground_state": {"method": "r²SCAN", "program": "dft", "energy_above_hull_meV_per_atom": 50, "magnetic_order": "none"}, "notes_on_the_results": {"notes": ["By Löwdin's projections, Ru's d orbitals hold 7.30 electrons, and dxy + dx²−y² − (dxz + dyz)/2 − dz² is −0.18, with z along the axis of Vzz. These counts move charge from anions to cations, so they compare only between sites with like neighbours, and to about 0.03 electron. A positive imbalance makes Vzz more positive, but uneven p orbitals, which aren't counted, often outweigh it."]}, "run_times": {"this_property": ["r²SCAN single point with electric field gradients, 2 runs (4 atoms): 9 s (10,800 k-points) and 20 s (25,600 k-points) on 16 vCPUs (AMD EPYC).", "r²SCAN single point (4 atoms, 6,125 k-points): 21 s on 4 vCPUs (AMD EPYC).", "Together these used 9.1 vCPU-minutes."]}}